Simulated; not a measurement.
{"formula": "Ba2PuZrO6", "space_group": "Fm-3m", "property": "refractive index and optical absorption", "method": {"name": "r²SCAN by independent particles, moved to HSE06's gap, without excitons, local fields, phonons or spin–orbit coupling", "program": "dft", "known_error": "We have no test on magnets, and in our tests on 54 other crystals with direct gaps over 1.2 eV, it missed the refractive index measured below the gap by 3% on average."}, "notes": ["Spin–orbit coupling, which is left out, splits a partly filled f shell, and may change the gap and this spectrum markedly.", "The onsets share the error of HSE06's gap. We have no test on such magnets, and in our tests on four magnetic dioxides of actinides HSE06 missed the measured gap by 0.3 eV on average.", "The remaining notes are on the crystal's structure and ground state.", "A partly filled 5f shell has several states in r²SCAN, and a calculation can end in one that is up to 0.1 eV per atom above the lowest, with another gap and another ranking of the magnetic orders.", "r²SCAN puts the filled 5f levels of plutonium too high and the empty ones too low, so the real gap may be much wider than r²SCAN's, as it was by 1.5 to 2 eV in our tests of three dioxides.", "With spin–orbit coupling a gap in r²SCAN is usually too narrow, so it needn't be nearer the real one than the gap without.", "r²SCAN can choose the wrong magnetic order, or give one to a crystal that really has none."], "caution": "Some of these results are doubtful; see the notes after them.", "values": {"refractive_index_at_long_wavelengths": 1.99, "electronic_permittivity": 3.96, "refractive_index_at_589_nm": 2.03, "abbe_number": 39, "onset_of_direct_absorption_at_1_per_μm_eV": 4.03, "onset_above_band_gap_eV": 0.29, "onset_of_direct_absorption_at_10_per_μm_eV": 5.23, "direct_absorption_at_589_nm_per_μm": 0, "efficiency_of_an_ideal_solar_cell_0.5_μm_thick_by_direct_absorption_percent": 0.0}, "structure": {"cell": {"a": 8.597}, "sites": [["Ba", "8c", 0.25, 0.25, 0.25], ["Pu", "4a", 0, 0, 0], ["Zr", "4b", 0.5, 0.5, 0.5], ["O", "24e", 0.2562, 0, 0]], "relaxed_in": "r²SCAN", "starting_structure": "a calculated one from the Open Quantum Materials Database"}, "ground_state": {"method": "r²SCAN", "program": "dft", "energy_above_hull_meV_per_atom": 28, "magnetic_order": "antiferromagnetic"}, "notes_on_the_results": {"notes": ["Every transition is moved up by 2.38 eV, which makes the least direct gap 3.74 eV, as in HSE06. That is also its band gap.", "The transition across r²SCAN's least direct gap is forbidden or nearly so: its Kane energy 2|p|²/m is under 0.01 eV. No transition at that point up to 3.0 eV higher has a mean Kane energy of 1 eV.", "Some polarisation reaches 1 per μm at 4.02 eV, but from 4.32 to 4.91 eV none does, and only at 5.14 eV do they all. In between, the strongest absorption falls back to 0.00 per μm, at 4.46 eV.", "Up to 11 eV, the mean ε₂, smoothed by 0.1 eV, has peaks of 0.41 at 4.2 eV, 1.3 at 5.4 eV, 5.3 at 8.7 eV and 5.5 at 9.5 eV.", "The shift exceeds the gap that it corrects, so the strength of the absorption near the edge is uncertain. Where that absorption is strong, the index is uncertain too, even at long wavelengths. In a magnet one shift for all transitions is crude, and those within an ion's own shell, which colour many such crystals, are missing. Its magnetic order, with its orbitals, has less symmetry than the given structure, and so adds to any difference between polarisations. Domains, or warmth, would average that part out. With Pu, spin–orbit coupling could lower the edge by anything from almost nothing to about 1.2 eV, and no value from this spectrum is corrected for that. If p, d or f levels of Pu form a band edge, spin–orbit coupling mixes them, which can brighten a weak or forbidden transition, though not one that parity forbids, and can shrink the spread between polarisations. r²SCAN misplaces the f levels of Pu, so the transitions from or to them are unreliable.", "The order of its spins splits polarisations that the given structure makes alike, so the spread of the onsets is unsure, and the birefringence may owe something to that order.", "A weaker band lies below the main absorption, and the onset at 1 per μm may be either's.", "The remaining notes are on the crystal's structure and ground state.", "The ground state's moments on plutonium are the spins alone, without the orbital moments that spin–orbit coupling brings. The real moments on plutonium, and their order, may be quite different, or they may vanish."]}, "run_times": {"this_property": ["HSE06 single point with band energies, 2 runs (20 atoms, 25 k-points, bands at 8 k-points, spin-polarised): 3.5 min each on 16 vCPUs (AMD EPYC).", "PBEsol+U single point, 2 runs (20 atoms, 16 k-points, spin-polarised): 9 to 10 s each on 4 vCPUs (AMD EPYC).", "PBEsol+U search for the lowest filling of the orbitals (20 atoms, 16 k-points, spin-polarised, light settings): 45 s on 4 vCPUs (AMD EPYC).", "r²SCAN single point with independent-particle optics, 2 runs (20 atoms, 108 k-points, spin-polarised): 52 s (1 k-point for the optics, 81 empty bands) and 3.9 min (120 empty bands, k·p interpolation between the k-points) on 16 vCPUs.", "Together these used 3.2 vCPU-hours."]}}